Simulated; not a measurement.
{"material": "ZrSi on CdSe(10-10)", "family": "semiconductors under one contact", "design": {"semiconductor": "CdSe", "face": "(10-10)", "contact": "ZrSi"}, "name": "ZrSi on CdSe(10-10)", "semiconductor": "CdSe", "semiconductor_face": "(10-10)", "contact": "ZrSi", "contact_structure": "FeB type", "contact_space_group": "Pnma", "spin": "none, so any magnetic order is left out", "terminating_element": null, "segregated_element": null, "method": "Periodic cells of alternating semiconductor and contact, each with two interfaces and its own orientation of the contact, which takes the strain. The learned potential PET-MAD chose each cell's endings and arrangement. Our DFT code then relaxed all but the semiconductor's middle in r²SCAN (PAW, 480 eV). A barrier joins r²SCAN's Fermi level to the bulk's HSE06 band edges through the electrostatic potential in that middle, with spin–orbit coupling in the valence edge. It and the interface energy are means of the cell's two interfaces. The interface energy is against the bulk semiconductor and the strained contact, whose strain energy is the learned potential's, at the chemical potentials given, which are in the middle of any range that is left free, and against the pure element for any added atoms. That with no reservoir has each cell at the potentials that favour it least, of those that the two crystals allow. A relaxation has settled once its forces are under 0.12 eV/Å and the next step promises under 0.03 eV, or once they are under 0.35 eV/Å and two steps have gained under 0.03 eV.", "check_against_measurements": {"summary": "The calculated electron barriers were compared with 84 published values, for cleanly laid metals and a few silicides on 16 semiconductors, and their difference between two semiconductors under one contact was 0.42 eV off (root mean square), or 0.38 eV without two partly finished cases. Diamond, SiC, GaN and ZnO were then set aside, as their barriers had been 0.6 to 1.2 eV off in separate checks of changing the contact, and on the other eleven it was 0.30 eV off, against 0.58 eV for predicting none, with barriers that were 0.16 eV too low on average, and nearly 0.4 eV on ZnS, ZnTe and CdTe. The difference between two contacts on one III–V crystal was worse than predicting none, and so was that between two nitrides or other such compounds on Si or Ge. On Ge, counting a later comparison, six of the seven contacts that were calculated under 0.35 eV measure 0.49 to 0.60. The ordered alloys, InAs, GaSb, AlSb, AlP, BP, BAs, BeTe, CdSe, the polar faces of CdS, compound contacts on any of these but Si and Ge, hole barriers, interface energies and the effect of changing the face are unchecked.", "properties": {"electron barrier": {"bar": "missed, with an error in a change of 0.42 eV, against a bar of 0.40 and 1.50 for predicting no change, once two partly finished cases are counted", "least_change_taken_as_resolved": "0.45 eV"}}, "failed": {"a barrier's change between two contacts on one III–V crystal": "an error in a change of 0.22 eV, against a bar of 0.40 and 0.17 for predicting no change", "a barrier's change between two nitrides or other such compounds on Si or Ge": "an error in a change of 0.36 eV, against a bar of 0.40 and 0.26 for predicting no change"}}, "notes": ["with one cell, the barrier is that of the arrangement found, and another search could give a different one", "every interface is clean and at 0 K; the search lets the outer 3 to 4 Å of each crystal mix, which for a reactive metal can take up most or all of the contact, as that may be only 11 Å thick", "the search is short and can miss the lowest arrangement, and the barriers have no image lowering or band bending", "the k-mesh is shifted to leave out the zone's centre, so states at a band's very edge aren't sampled; a negative barrier means that the Fermi level lies in the band, and its size is rough", "VASP supplied the band edges' small steps from the k-mesh to the true extrema, and the spin–orbit shift"], "caution": "Some of these results are doubtful; see the notes after them.", "electron_barrier_eV": -0.29, "hole_barrier_eV": 1.7, "hse06_band_gap_eV": 1.41, "interface_energy_J_per_m2": 0.16, "interface_energy_with_no_reservoir_J_per_m2": 1.17, "values_are": "means over the cells", "cells_without_a_result": 0, "barrier_standard_error_eV": 0.14, "barrier_standard_error_is": "from the 0.14 eV by which such a contact's cells usually scatter", "chemical_potentials_against_the_elements_eV": {"Cd": -0.76, "Se": -0.76, "Zr": -0.99, "Si": -0.99}, "cells": [{"contact_face": "(011)", "contact_strains_percent": [1.2, -0.2], "area_angstrom2": 92.4, "formula": "Cd37Se42Si32Zr40", "electron_barrier_eV": -0.29, "hole_barrier_eV": 1.7, "interface_energy_J_per_m2": 0.16, "rough_electron_barriers_at_the_semiconductors_upper_and_lower_faces_from_the_field_in_its_middle_eV": [-0.21, -0.36], "k_mesh": [4, 2, 1], "largest_force_eV_per_angstrom": 0.081, "relaxation_settled": true, "thickest_mixed_layer_angstrom": 0.0, "contact_atoms": 72, "contact_atoms_over_3.6_angstrom_from_the_semiconductors": 54, "structure_from_the_learned_potential": {"lattice_angstrom": [[0.0, 7.089, 0.0], [-13.038, 0.0, 0.0], [0.888, -0.218, 38.093]], "species": ["Zr", "Zr", "Zr", "Zr", "Si", "Si", "Si", "Si", "Si", "Si", "Si", "Si", "Zr", "Zr", "Zr", "Zr", "Zr", "Zr", "Zr", "Zr", "Se", "Cd", "Se", "Se", "Se", "Se", "Cd", "Cd", "Cd", "Se", "Se", "Se", "Cd", "Se", "Cd", "Cd", "Cd", "Se", "Cd", "Se", "Cd", "Se", "Cd", "Se", "Cd", "Se", "Cd", "Se", "Cd", "Se", "Cd", "Se", "Cd", "Se", "Cd", "Se", "Cd", "Se", "Cd", "Se", "Cd", "Se", "Cd", "Se", "Cd", "Se", "Cd", "Se", "Cd", "Se", "Cd", "Se", "Cd", "Se", "Cd", "Se", "Cd", "Se", "Cd", "Se", "Cd", "Se", "Cd", "Se", "Cd", "Cd", "Se", "Se", "Cd", "Se", "Cd", "Se", "Se", "Cd", "Cd", "Se", "Se", "Se", "Se", "Zr", "Zr", "Zr", "Zr", "Zr", "Zr", "Zr", "Zr", "Si", "Si", "Si", "Si", "Si", "Si", "Si", "Si", "Zr", "Zr", "Zr", "Zr", "Zr", "Zr", "Zr", "Zr", "Si", "Si", "Si", "Si", "Si", "Si", "Si", "Si", "Zr", "Zr", "Zr", "Zr", "Zr", "Zr", "Zr", "Zr", "Si", "Si", "Si", "Si", "Si", "Si", "Si", "Si", "Zr", "Zr", "Zr", "Zr"], "cartesian_positions_angstrom": [[-10.532, 1.7, -15.565], [-0.759, 0.664, -15.554], [-7.26, 0.674, -15.523], [-4.024, 1.702, -15.51], [-11.681, 6.184, -14.821], [-8.382, 3.25, -14.8], [-1.884, 3.272, -14.748], [-5.14, 6.169, -14.737], [-12.639, 2.677, -14.035], [-9.435, 6.773, -14.029], [-2.87, 6.735, -14.004], [-6.171, 2.71, -13.94], [-10.505, 4.254, -13.388], [-7.343, 5.28, -13.24], [-0.687, 5.233, -13.214], [-4.008, 4.211, -13.165], [-11.66, 0.609, -12.652], [-1.83, 1.683, -12.584], [-5.078, 0.615, -12.541], [-8.483, 1.725, -12.519], [-8.759, 4.079, -11.242], [-12.458, 3.102, -11.136], [-0.743, 6.95, -10.993], [-7.174, 0.066, -10.978], [-4.333, 5.611, -10.904], [-3.778, 2.069, -10.77], [-6.101, 3.528, -10.786], [-11.107, 5.532, -10.641], [-1.96, 4.247, -10.62], [-10.437, 1.21, -10.394], [-6.535, 4.185, -8.22], [-10.92, 4.514, -8.153], [-6.505, 6.828, -8.288], [-2.203, 4.391, -8.015], [-2.14, 7.006, -8.051], [-10.779, 7.152, -7.82], [-8.729, 3.552, -6.898], [-8.514, 0.882, -6.888], [-4.413, 3.449, -6.84], [-4.396, 0.784, -7.01], [-13.03, 3.614, -6.865], [-13.051, 0.958, -6.904], [-4.346, 7.088, -4.391], [-4.346, 4.424, -4.391], [-13.038, 7.088, -4.391], [-13.038, 4.424, -4.391], [-8.692, 7.088, -4.391], [-8.692, 4.424, -4.391], [-6.519, 3.544, -3.136], [-6.519, 0.879, -3.136], [-2.173, 3.544, -3.136], [-2.173, 0.879, -3.136], [-10.865, 3.544, -3.136], [-10.865, 0.879, -3.136], [-2.173, 7.088, -0.627], [-2.173, 4.424, -0.627], [-10.865, 7.088, -0.627], [-10.865, 4.424, -0.627], [-6.519, 7.088, -0.627], [-6.519, 4.424, -0.627], [-4.346, 3.544, 0.627], [-4.346, 0.879, 0.627], [-13.038, 3.544, 0.627], [-13.038, 0.879, 0.627], [-8.692, 3.544, 0.627], [-8.692, 0.879, 0.627], [-13.038, 7.088, 3.136], [-13.038, 4.424, 3.136], [-8.692, 7.088, 3.136], [-8.692, 4.424, 3.136], [-4.346, 7.088, 3.136], [-4.346, 4.424, 3.136], [-2.173, 3.544, 4.391], [-2.173, 0.879, 4.391], [-10.865, 3.544, 4.391], [-10.865, 0.879, 4.391], [-6.519, 3.544, 4.391], [-6.519, 0.879, 4.391], [-10.671, 7.1, 6.84], [-10.885, 4.443, 6.865], [-6.497, 7.087, 6.892], [-6.542, 4.411, 7.01], [-2.166, 7.031, 6.865], [-2.192, 4.379, 6.913], [-4.332, 3.412, 8.082], [-13.025, 3.386, 8.001], [-12.944, 0.773, 7.947], [-4.334, 0.784, 8.214], [-8.782, 3.621, 8.252], [-8.597, 0.966, 8.247], [-12.12, 6.542, 10.062], [-9.877, 4.855, 10.467], [-0.307, 4.292, 10.492], [-4.742, 0.801, 10.822], [-8.364, 0.711, 10.872], [-3.403, 3.414, 10.998], [-6.418, 5.619, 11.023], [-1.693, 0.3, 11.316], [-11.157, 1.563, 11.368], [-11.691, 3.926, 12.534], [-1.945, 5.026, 12.559], [-8.474, 5.06, 12.66], [-5.243, 4.024, 12.705], [-3.047, 1.499, 13.3], [-6.349, 0.406, 13.327], [-12.824, 0.533, 13.347], [-9.552, 1.434, 13.505], [-7.444, 2.999, 14.06], [-10.716, 6.01, 14.061], [-0.9, 3.004, 14.054], [-4.158, 6.041, 14.064], [-5.194, 2.408, 14.84], [-1.937, 6.579, 14.85], [-11.714, 2.468, 14.869], [-8.434, 6.543, 14.882], [-12.846, 5.029, 15.602], [-3.063, 3.988, 15.618], [-9.577, 3.996, 15.63], [-6.304, 5.017, 15.642], [-10.696, 0.43, 16.414], [-4.163, 0.438, 16.409], [-7.42, 1.479, 16.41], [-0.911, 1.495, 16.396], [-5.289, 3.024, 17.211], [-11.823, 3.037, 17.212], [-8.551, 5.98, 17.223], [-2.037, 5.983, 17.202], [-6.288, 6.572, 17.912], [-12.827, 6.575, 17.897], [-9.557, 2.439, 17.902], [-3.035, 2.44, 17.903], [-4.162, 5.028, 18.705], [-10.695, 5.027, 18.694], [-7.42, 3.984, 18.702], [-0.916, 3.985, 18.7], [-8.531, 0.443, 19.469], [-2.024, 0.441, 19.474], [-5.274, 1.481, 19.479], [-11.807, 1.485, 19.47], [-3.154, 3.024, 20.278], [-9.667, 3.03, 20.256], [-6.394, 5.988, 20.277], [-12.936, 5.985, 20.26], [-4.145, 6.579, 20.981], [-10.671, 6.578, 20.941], [-7.402, 2.435, 20.954], [-0.903, 2.437, 20.969], [-2.025, 5.023, 21.77], [-8.536, 5.034, 21.74], [-5.278, 3.98, 21.785], [-11.809, 3.979, 21.75]]}, "structure_relaxed_in_r2scan": {"lattice_angstrom": [[0.0, 7.089, 0.0], [-13.038, 0.0, 0.0], [0.963, -0.233, 38.132]], "species": ["Zr", "Zr", "Zr", "Zr", "Si", "Si", "Si", "Si", "Si", "Si", "Si", "Si", "Zr", "Zr", "Zr", "Zr", "Zr", "Zr", "Zr", "Zr", "Se", "Cd", "Se", "Se", "Se", "Se", "Cd", "Cd", "Cd", "Se", "Se", "Se", "Cd", "Se", "Cd", "Cd", "Cd", "Se", "Cd", "Se", "Cd", "Se", "Cd", "Se", "Cd", "Se", "Cd", "Se", "Cd", "Se", "Cd", "Se", "Cd", "Se", "Cd", "Se", "Cd", "Se", "Cd", "Se", "Cd", "Se", "Cd", "Se", "Cd", "Se", "Cd", "Se", "Cd", "Se", "Cd", "Se", "Cd", "Se", "Cd", "Se", "Cd", "Se", "Cd", "Se", "Cd", "Se", "Cd", "Se", "Cd", "Cd", "Se", "Se", "Cd", "Se", "Cd", "Se", "Se", "Cd", "Cd", "Se", "Se", "Se", "Se", "Zr", "Zr", "Zr", "Zr", "Zr", "Zr", "Zr", "Zr", "Si", "Si", "Si", "Si", "Si", "Si", "Si", "Si", "Zr", "Zr", "Zr", "Zr", "Zr", "Zr", "Zr", "Zr", "Si", "Si", "Si", "Si", "Si", "Si", "Si", "Si", "Zr", "Zr", "Zr", "Zr", "Zr", "Zr", "Zr", "Zr", "Si", "Si", "Si", "Si", "Si", "Si", "Si", "Si", "Zr", "Zr", "Zr", "Zr"], "cartesian_positions_angstrom": [[-10.541, 1.714, -15.577], [-0.765, 0.674, -15.573], [-7.266, 0.682, -15.525], [-4.018, 1.719, -15.524], [-11.682, 6.192, -14.822], [-8.379, 3.266, -14.792], [-1.873, 3.299, -14.748], [-5.161, 6.18, -14.759], [-12.653, 2.701, -14.054], [-9.429, 6.81, -14.053], [-2.872, 6.738, -14.045], [-6.155, 2.731, -13.966], [-10.516, 4.234, -13.391], [-7.349, 5.316, -13.236], [-0.672, 5.264, -13.201], [-4.012, 4.223, -13.212], [-11.657, 0.651, -12.653], [-1.834, 1.665, -12.621], [-5.075, 0.613, -12.568], [-8.473, 1.747, -12.515], [-8.73, 4.097, -11.218], [-12.477, 3.116, -11.155], [-0.756, 6.965, -10.958], [-7.143, 0.137, -10.928], [-4.411, 5.51, -10.943], [-3.732, 1.947, -10.708], [-6.103, 3.35, -10.769], [-11.121, 5.518, -10.654], [-1.992, 4.192, -10.638], [-10.426, 1.186, -10.376], [-6.527, 4.184, -8.196], [-10.894, 4.536, -8.102], [-6.499, 6.83, -8.279], [-2.198, 4.43, -8.006], [-2.126, 7.058, -8.176], [-10.779, 7.177, -7.846], [-8.721, 3.548, -6.914], [-8.507, 0.882, -6.861], [-4.395, 3.446, -6.866], [-4.371, 0.778, -6.994], [-13.025, 3.618, -6.89], [-13.06, 0.96, -6.889], [-4.346, 7.088, -4.391], [-4.346, 4.424, -4.391], [-13.038, 7.088, -4.391], [-13.038, 4.424, -4.391], [-8.692, 7.088, -4.391], [-8.692, 4.424, -4.391], [-6.519, 3.544, -3.136], [-6.519, 0.879, -3.136], [-2.173, 3.544, -3.136], [-2.173, 0.879, -3.136], [-10.865, 3.544, -3.136], [-10.865, 0.879, -3.136], [-2.173, 7.088, -0.627], [-2.173, 4.424, -0.627], [-10.865, 7.088, -0.627], [-10.865, 4.424, -0.627], [-6.519, 7.088, -0.627], [-6.519, 4.424, -0.627], [-4.346, 3.544, 0.627], [-4.346, 0.879, 0.627], [-13.038, 3.544, 0.627], [-13.038, 0.879, 0.627], [-8.692, 3.544, 0.627], [-8.692, 0.879, 0.627], [-13.038, 7.088, 3.136], [-13.038, 4.424, 3.136], [-8.692, 7.088, 3.136], [-8.692, 4.424, 3.136], [-4.346, 7.088, 3.136], [-4.346, 4.424, 3.136], [-2.173, 3.544, 4.391], [-2.173, 0.879, 4.391], [-10.865, 3.544, 4.391], [-10.865, 0.879, 4.391], [-6.519, 3.544, 4.391], [-6.519, 0.879, 4.391], [-10.672, 7.096, 6.854], [-10.882, 4.446, 6.841], [-6.51, 7.082, 6.92], [-6.548, 4.407, 7.006], [-2.178, 7.036, 6.893], [-2.212, 4.39, 6.891], [-4.331, 3.44, 8.135], [-13.034, 3.429, 8.018], [-12.951, 0.818, 7.895], [-4.343, 0.801, 8.187], [-8.797, 3.652, 8.315], [-8.613, 0.987, 8.211], [-12.162, 6.563, 10.025], [-9.914, 4.893, 10.455], [-0.322, 4.308, 10.483], [-4.828, 0.842, 10.823], [-8.314, 0.752, 10.866], [-3.443, 3.44, 10.961], [-6.477, 5.553, 11.022], [-1.706, 0.307, 11.308], [-11.196, 1.548, 11.364], [-11.722, 3.905, 12.55], [-1.972, 5.037, 12.551], [-8.496, 4.981, 12.678], [-5.258, 4.007, 12.727], [-3.053, 1.499, 13.288], [-6.402, 0.376, 13.294], [-12.827, 0.543, 13.353], [-9.556, 1.47, 13.492], [-7.446, 2.978, 14.112], [-10.739, 5.995, 14.062], [-0.947, 3.021, 14.091], [-4.188, 6.044, 14.075], [-5.203, 2.38, 14.836], [-1.953, 6.572, 14.828], [-11.733, 2.472, 14.866], [-8.451, 6.544, 14.861], [-12.856, 5.03, 15.6], [-3.096, 3.976, 15.607], [-9.589, 3.985, 15.643], [-6.328, 5.018, 15.65], [-10.684, 0.442, 16.405], [-4.171, 0.432, 16.409], [-7.423, 1.459, 16.43], [-0.903, 1.48, 16.392], [-5.292, 3.025, 17.226], [-11.832, 3.046, 17.225], [-8.558, 5.968, 17.226], [-2.044, 5.968, 17.21], [-6.269, 6.57, 17.922], [-12.804, 6.574, 17.903], [-9.539, 2.431, 17.915], [-3.018, 2.429, 17.9], [-4.157, 5.028, 18.713], [-10.689, 5.03, 18.71], [-7.416, 3.975, 18.712], [-0.911, 3.98, 18.71], [-8.493, 0.437, 19.482], [-1.985, 0.429, 19.483], [-5.237, 1.484, 19.501], [-11.768, 1.488, 19.488], [-3.128, 3.025, 20.298], [-9.646, 3.034, 20.281], [-6.375, 5.979, 20.302], [-12.914, 5.978, 20.278], [-4.097, 6.583, 20.995], [-10.618, 6.587, 20.963], [-7.354, 2.421, 20.98], [-0.862, 2.424, 20.988], [-1.97, 5.012, 21.782], [-8.503, 5.024, 21.774], [-5.24, 3.984, 21.8], [-11.769, 3.986, 21.755]]}}], "notes_on_the_results": {"notes": ["in cell 1 the two interfaces together are rich in the semiconductor's anions, as the search could choose among a face's endings and add atoms; a real contact with fewer to draw on could have another barrier", "at electron barriers under 0.16 eV the Fermi level is inside r²SCAN's own conduction band, whose electrons may hold the barrier up", "the search could add or remove atoms at the chemical potentials given, as if from a reservoir, and the interface energy includes what that gained; had the two crystals been their only source, with pure elements left over, the same cells would give 1.17 J/m², or less if those elements reacted in turn", "the calculated gap is 0.2 to 0.4 eV narrower than the measured one"]}, "run_times": ["structure search with the learned potential PET-MAD, 3 runs (103 to 157 atoms): 441 to 955 s each on 16 vCPUs (AMD EPYC).", "r²SCAN relaxation in our DFT code (151 atoms): 214 s on 16 vCPUs (AMD EPYC).", "r²SCAN single point in our DFT code (151 atoms): 1,265 s on 16 vCPUs (Intel Xeon)."]}